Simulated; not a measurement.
{"formula": "Cs3PmSb2O6", "space_group": "P-3m1", "property": "band gap", "method": {"name": "HSE06, without phonons or spin–orbit coupling, but for the values that name the coupling", "program": "our DFT code", "known_error": "In our tests on six semiconductors with 4f electrons in the core, HSE06's gap was narrower than the measured one, mostly an edge of absorption, by 0.35 eV on average and by up to 0.6."}, "notes": ["Real 4f levels can lie within the gap, and absorb light below it.", "The remaining notes are on the crystal's structure and ground state.", "Pm is calculated as trivalent, with its 4f electrons held in the core, so their moment and levels are left out. Its PAW file is pslibrary's, regenerated with an added f projector that was set by agreement with VASP.", "The ground state's values with spin–orbit coupling are our DFT code's without it, plus the changes that VASP finds in r²SCAN, since our DFT code can't add it with our PAW files that hold 4f electrons in the core."], "values": {"band_gap_eV": 3.93, "gap_type": "indirect, but nearly direct", "valence_top_at": "Γ", "conduction_bottom_at": "K", "least_direct_gap_eV": 3.94, "least_direct_gap_at": "Γ", "band_gap_with_spin_orbit_eV": 3.88, "least_direct_gap_with_spin_orbit_eV": 3.89}, "structure": {"cell": {"a": 6.336, "c": 7.925}, "sites": [["Cs", "1a", 0, 0, 0], ["Cs", "2d", "1/3", "2/3", 0.329], ["Pm", "1b", 0, 0, 0.5], ["Sb", "2d", "1/3", "2/3", 0.7857], ["O", "6i", 0.1764, 0.8236, 0.6724]], "relaxed_in": "r²SCAN", "starting_structure": "a calculated one from the Alexandria database"}, "ground_state": {"method": "r²SCAN", "program": "our DFT code", "energy_above_hull_meV_per_atom": 0, "band_gap_eV": 3.27, "band_gap_with_spin_orbit_eV": 3.22, "magnetic_order_without_4f_moments": "none"}, "notes_on_the_results": {"notes": ["The gap with spin–orbit coupling is HSE06's, less the 0.05 eV that the coupling takes from the gap in VASP's r²SCAN on this structure. That is only an estimate. The least direct gap with it is estimated in the same way. The coupling can't be added in our DFT code, since our PAW files with 4f electrons in the core are only scalar-relativistic."]}, "run_times": {"this_property": ["Our DFT code, HSE06 single point with band energies (12 atoms, 18 k-points, bands at 4 k-points): 61 s on 16 vCPUs (Intel Xeon)."]}}